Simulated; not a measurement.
{"series": "Core levels after adsorption of XeF2 on monoclinic HfO₂(001)", "what_changes": "how the surface is ended", "about": "These values are gathered from the members' own records, and the series may have further members that aren't given here. A pair of members is compared in the methods that have both. The methods disagree on it if two put it in opposite orders, each by more than any stated margin, and it's otherwise too close to tell if one is within that margin. Signs are counted likewise. A percentage is null where the mean size is within the margin. Agreement between methods doesn't show that they're right.", "quantities": [{"quantity": "F 1s binding energy from the clean face's vacuum level, in eV", "methods_and_checks": ["Plane-wave PAW DFT in VASP 6.6.1, as the difference of total energies with and without a core hole, corrected on a surface for the hole's periodic images. Each functional takes the same structure, which r²SCAN+rVV10 in our DFT code relaxed, mostly from a learned potential's proposal. Each element's binding energies are tied to one measured line, so the functionals' agreement on their size shows little, and it's their changes between members that test them. The runs have a frozen core, and on our test molecules r²SCAN's 2p shifts of Al, Si, P and S were on average 6 to 7% larger than all-electron PySCF's, by up to 0.6 eV, and some metals' were off by as large a share or more. A small shift whose initial- and final-state parts nearly cancel can be off by a larger one. A member with unlike atoms of an element gives the sort that its note names. Unless the quantity names an element, that atom can be of another element from one member to the next, as the one that binds comes first. Outside metals each face has its own zero, its vacuum level, so a change of binding energy between faces includes that of their potentials, and spectra wouldn't show it as it stands. Members can differ in their site and coverage, and their own records have the known errors."], "members": [{"member": "bare monoclinic HfO₂(001)", "note": "1s of F in XeF2, bonded to Xe, and to Hf of the surface; its own record has a doubt; its sort is unchecked against measurements. Its energy was slow to settle, probably as electrons drifted into a level that the hole pulls down, so every functional's value may include some or all of that transfer.", "HSE06": 691.11, "PBEsol": 691.09}, {"member": "hydroxylated monoclinic HfO₂(001), with 7.6 bridging OH per nm²", "note": "1s of F in XeF2, bonded to Xe, and to Hf of the surface; its own record has a doubt; its sort is unchecked against measurements. Its energy was slow to settle, probably as electrons drifted into a level that the hole pulls down, so every functional's value may include some or all of that transfer. Its values, but for PBEsol's, are from a second start, which stops sooner, with less transfer of electrons, and where a transfer is real the first may be the better.", "HSE06": 690.63, "PBEsol": 690.58}]}, {"quantity": "shift from free XeF2's F bonded to Xe, in eV", "methods_and_checks": ["Plane-wave PAW DFT in VASP 6.6.1, as the difference of total energies with and without a core hole, corrected on a surface for the hole's periodic images. Each functional takes the same structure, which r²SCAN+rVV10 in our DFT code relaxed, mostly from a learned potential's proposal. Each element's binding energies are tied to one measured line, so the functionals' agreement on their size shows little, and it's their changes between members that test them. The runs have a frozen core, and on our test molecules r²SCAN's 2p shifts of Al, Si, P and S were on average 6 to 7% larger than all-electron PySCF's, by up to 0.6 eV, and some metals' were off by as large a share or more. A small shift whose initial- and final-state parts nearly cancel can be off by a larger one. A member with unlike atoms of an element gives the sort that its note names. Unless the quantity names an element, that atom can be of another element from one member to the next, as the one that binds comes first. Outside metals each face has its own zero, its vacuum level, so a change of binding energy between faces includes that of their potentials, and spectra wouldn't show it as it stands. Members can differ in their site and coverage, and their own records have the known errors."], "members": [{"member": "bare monoclinic HfO₂(001)", "note": "1s of F in XeF2, bonded to Xe, and to Hf of the surface; counted from free XeF2's F bonded to Xe; its own record has a doubt; its sort is unchecked against measurements. Its energy was slow to settle, probably as electrons drifted into a level that the hole pulls down, so every functional's value may include some or all of that transfer.", "HSE06": -0.11, "PBEsol": -0.37}, {"member": "hydroxylated monoclinic HfO₂(001), with 7.6 bridging OH per nm²", "note": "1s of F in XeF2, bonded to Xe, and to Hf of the surface; counted from free XeF2's F bonded to Xe; its own record has a doubt; its sort is unchecked against measurements. Its energy was slow to settle, probably as electrons drifted into a level that the hole pulls down, so every functional's value may include some or all of that transfer. Its values, but for PBEsol's, are from a second start, which stops sooner, with less transfer of electrons, and where a transfer is real the first may be the better.", "HSE06": -0.59, "PBEsol": -0.88}]}, {"quantity": "shift from the substrate's own line, of a surface atom that the species has changed, in eV", "methods_and_checks": ["Plane-wave PAW DFT in VASP 6.6.1, as the difference of total energies with and without a core hole, corrected on a surface for the hole's periodic images. Each functional takes the same structure, which r²SCAN+rVV10 in our DFT code relaxed, mostly from a learned potential's proposal. Each element's binding energies are tied to one measured line, so the functionals' agreement on their size shows little, and it's their changes between members that test them. The runs have a frozen core, and on our test molecules r²SCAN's 2p shifts of Al, Si, P and S were on average 6 to 7% larger than all-electron PySCF's, by up to 0.6 eV, and some metals' were off by as large a share or more. A small shift whose initial- and final-state parts nearly cancel can be off by a larger one. A member with unlike atoms of an element gives the sort that its note names. Unless the quantity names an element, that atom can be of another element from one member to the next, as the one that binds comes first. Outside metals each face has its own zero, its vacuum level, so a change of binding energy between faces includes that of their potentials, and spectra wouldn't show it as it stands. Members can differ in their site and coverage, and their own records have the known errors."], "members": [{"member": "bare monoclinic HfO₂(001)", "note": "4f7/2 of surface Hf bonded to 5 O, and to F of the species; its sort is unchecked against measurements", "r²SCAN": 0.16, "HSE06": 0.18, "PBEsol": 0.17}, {"member": "hydroxylated monoclinic HfO₂(001), with 7.6 bridging OH per nm²", "note": "4f7/2 of surface Hf bonded to 6 O, and to F of the species; its sort is unchecked against measurements", "r²SCAN": 0.05, "HSE06": 0.05, "PBEsol": 0.05}], "agreement": {"margin": 0.1, "all methods": {"on_each_member's_sign": {"agree": 1, "disagree": 0, "too_close_to_tell": 1}, "on_each_pair's_order": {"agree": 1, "disagree": 0}}, "HSE06 against r²SCAN": {"on_each_member's_sign": {"agree": 1, "disagree": 0, "too_close_to_tell": 1}, "on_each_pair's_order": {"agree": 1, "disagree": 0}, "mean_difference": 0.01, "mean_absolute_difference_as_percent_of_the_mean_size": 9.5, "mean_absolute_difference_in_changes_between_members_as_percent_of_their_mean_size": 18.2}, "PBEsol against r²SCAN": {"on_each_member's_sign": {"agree": 1, "disagree": 0, "too_close_to_tell": 1}, "on_each_pair's_order": {"agree": 1, "disagree": 0}, "mean_difference": 0.005, "mean_absolute_difference_as_percent_of_the_mean_size": 4.8, "mean_absolute_difference_in_changes_between_members_as_percent_of_their_mean_size": 9.1}}}]}